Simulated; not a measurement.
{"material": "amorphous Ti₈₀Bi₂₀ oxide", "nominal_atomic_percent": {"Bi": 6.9, "O": 65.52, "Ti": 27.59}, "how_its_cells_were_made": "The learned potential PET-MAD-S 1.6 cooled 6 melts of about 100 atoms (starting temperature 2700 to 3300 K) at 60 to 72 K/ps, with its pressure corrected to DFT's, to 45% of their starting temperature, and then to 300 K in a few ps. VASP, in r²SCAN+rVV10 without spin, then relaxed each glass's atoms and volume at 0 K. Springs kept the hot anions from pairing. So fast a quench leaves more disorder than a real glass has, and the composition may really crystallise or unmix.", "cell": "Number 6 of 6. One cell's values scatter about the glass's.", "atoms_in_the_cell": {"Bi": 8, "O": 68, "Ti": 28}, "structure": {"method": "A learned potential's quench, last relaxed in r²SCAN+rVV10 by our DFT code.", "cubic_cell_side_angstrom": 10.908, "positions_angstrom": {"Bi": [[1.46, 0.96, 3.48], [1.75, 7.83, 2.03], [7.39, 4.68, 5.88], [5.18, 10.22, 3.63], [10.23, 7.78, 5.16], [3.28, 7.18, 5.53], [4.15, 3.63, 4.53], [3.9, 1.73, 1.05]], "O": [[8.89, 1.88, 9.38], [3.21, 7.32, 0.43], [8.86, 8.88, 0.64], [4.35, 6.24, 7.13], [3.67, 0.78, 2.99], [4.13, 10.17, 10.85], [10.74, 3.77, 2.78], [6.61, 4.05, 0.16], [6.63, 6.15, 8.54], [1.49, 6.7, 6.48], [8.64, 9.38, 5.63], [8.22, 9.22, 8.63], [0.29, 7.85, 0.56], [10.32, 5.21, 7.87], [4.67, 1.55, 5.87], [5.73, 7.94, 10.09], [1.66, 10.12, 1.58], [7.33, 2.68, 4.95], [0.1, 3.34, 10.22], [7.46, 10.87, 10.19], [0.13, 6.23, 3.43], [2.88, 5.55, 4.13], [0.44, 4.42, 5.47], [4.49, 0.25, 8.04], [1.65, 9.39, 9.97], [5.93, 8.45, 6.89], [2.55, 3.63, 0.05], [7.91, 6.82, 10.44], [9.86, 8.76, 3.26], [9.7, 1.37, 4.34], [4.53, 5.38, 9.82], [0.79, 3.05, 7.87], [2.22, 3.05, 3.67], [1.96, 1.0, 9.92], [4.13, 8.77, 2.51], [3.56, 2.83, 8.66], [0.75, 9.5, 5.11], [0.02, 8.99, 7.64], [7.31, 0.84, 7.16], [5.59, 3.64, 7.15], [5.9, 6.35, 1.44], [8.48, 4.45, 9.24], [7.8, 10.72, 2.92], [4.85, 3.38, 2.39], [5.84, 5.55, 4.49], [10.3, 10.52, 9.85], [2.15, 10.41, 7.58], [6.04, 1.52, 1.1], [9.91, 0.53, 7.13], [10.01, 5.19, 0.92], [8.54, 6.84, 2.08], [2.06, 5.28, 8.97], [2.9, 4.26, 6.58], [8.55, 5.95, 4.39], [3.82, 9.83, 5.24], [6.08, 2.12, 9.3], [10.17, 0.28, 1.56], [9.09, 3.08, 6.84], [10.05, 7.13, 9.49], [7.68, 4.48, 2.72], [6.89, 8.13, 3.59], [1.8, 0.98, 5.71], [8.5, 6.97, 6.95], [8.28, 2.3, 1.41], [1.2, 1.89, 1.35], [3.73, 8.48, 8.56], [1.66, 5.43, 1.29], [6.41, 9.22, 1.18]], "Ti": [[0.77, 0.18, 0.41], [6.83, 6.36, 3.15], [0.06, 8.79, 9.39], [4.14, 4.41, 7.93], [9.89, 3.46, 8.55], [9.62, 6.94, 0.49], [8.65, 6.14, 8.67], [8.29, 8.94, 2.52], [4.64, 8.61, 0.73], [1.19, 4.67, 3.92], [0.6, 10.52, 6.56], [3.42, 0.29, 6.35], [9.02, 1.09, 2.61], [6.62, 3.32, 1.82], [2.79, 5.53, 10.59], [8.94, 0.19, 8.68], [7.36, 8.98, 10.54], [3.21, 10.07, 9.15], [7.76, 8.64, 6.92], [7.28, 1.73, 10.54], [0.69, 3.8, 0.98], [1.14, 4.98, 7.11], [5.25, 7.45, 8.22], [1.87, 2.73, 9.35], [9.48, 5.25, 2.82], [5.68, 1.65, 7.56], [6.25, 5.8, 10.62], [8.59, 1.68, 5.83]]}}, "density": {"method": "The volume that VASP's r²SCAN+rVV10 gave after the learned potential's quench.", "known_error": "It was 4% from the measured density (root mean square) in 45 oxide glasses and dense films.", "g_per_cm3": 5.25}, "thermal_conductivity": {"method": "Calculated by the harmonic theory of Allen and Feldman, in r²SCAN+rVV10 without spin, by our plane-wave PAW DFT code. That relaxed the cell's atoms again at its volume, to 0.003 eV/Å, and found its force constants by perturbation theory, at 500 eV and Γ. They were interpolated to 4×4×4 wavevectors, with the long-ranged forces of the Born charges. A mode's diffusivity sums its couplings to the others by the heat flux, and we gave that sum's delta function a Gaussian's standard deviation of 1.1 meV, which is four spacings of the lower half of the modes. The modes have Bose–Einstein statistics, and the structure is frozen at every temperature. Anharmonicity, the long free paths of sound waves, any electrons' heat and a film's interfaces are left out.", "known_error": "It usually reads low, and it failed its check on films. For about 55 bulk oxide glasses at room temperature, it gave a median 0.8 of the measured value, and 0.65 to 1.1 for eight in ten. About a quarter of those were measured as diffusivities, which we multiplied by our own heat capacities. For 19 oxide and nitride films the median was 0.8 too, but that range was 0.5 to 1.6, and it predicted the changes between one laboratory's films no better than assuming none. In–Zn and In–Ga–Zn oxides read 0.45 to 0.75, and no oxide of Hf or Zr could be checked. Other temperatures are nearly unchecked, and the cold values can be much lower still, as Si₃N₄'s was at 100 K.", "at_300_k_w_per_m_k": 0.849, "along_x_y_and_z_at_300_k_w_per_m_k": [0.923, 0.844, 0.78], "by_temperature_w_per_m_k": {"100 K": 0.377, "150 K": 0.551, "200 K": 0.683, "250 K": 0.779, "300 K": 0.849, "400 K": 0.938, "500 K": 0.989, "600 K": 1.02}}, "dielectric_response": {"method": "Perturbation theory in r²SCAN+rVV10 by our DFT code, on a shifted 2×2×2 mesh, with the ions' part from the harmonic modes at Γ. One soft mode can dominate that part in a cell.", "known_error": "These weren't themselves checked against measurements. In 356 oxide cells both constants were a median 2% above those of a method in VASP, whose static constant erred by about 25% against measured oxides. That one was 1.6 to 1.8 times too high for five of nine films with much La or Zr, and only 0.4 to 0.6 of the four highest measured constants, those of Nb₂O₅, SrTa₂O₆, LaLuO₃ and a bismuth borate.", "electronic_dielectric_constant": 5.45, "static_dielectric_constant": 31.7, "mean_born_charges_e": {"Bi": 4.62, "O": -2.62, "Ti": 5.05}}, "run_times": ["r²SCAN+rVV10 relaxation, perturbation theory with a field and Allen–Feldman sums in our DFT code (104 atoms): 605 s on 16 vCPUs (AMD EPYC)."]}